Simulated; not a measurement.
{"formula": "Hf5Zn4Al", "space_group": "P4/mmm", "property": "plasma frequency and Fermi velocity", "method": {"name": "r²SCAN", "program": "The DFT code and BoltzTraP2 26.3.1", "known_error": "In our tests on 28 metals, its plasma frequencies missed the measured ones by 13% in the median and were mostly too high, most of all in the magnets Fe and FeSn, at 1.7 and 2.6 times the measured."}, "notes": ["BoltzTraP2 interpolated the bands from 304 irreducible k-points. The sums over the Fermi surface are at 300 K, without spin–orbit coupling. The plasma frequency is Drude's, unscreened. All electrons are taken to have one mean free path λ, which isn't calculated. Correlations that make electrons heavier are left out."], "values": {"plasma_frequency_eV": 2.78, "rms_fermi_velocity_1e5_m_per_s": 3.82, "resistivity_times_mean_free_path_1e-16_ohm_m2": 25.8, "lowest_plasma_frequency_eV": 1.75, "highest_plasma_frequency_eV": 3.18, "resistivity_times_mean_free_path_along_best_axis_1e-16_ohm_m2": 20.5, "resistivity_times_mean_free_path_along_worst_axis_1e-16_ohm_m2": 53.1}, "structure": {"cell": {"a": 3.241, "c": 16.982}, "sites": [["Hf", "1a", 0, 0, 0], ["Hf", "2g", 0, 0, 0.1964], ["Hf", "2g", 0, 0, 0.3946], ["Zn", "2h", 0.5, 0.5, 0.0979], ["Zn", "2h", 0.5, 0.5, 0.2931], ["Al", "1d", 0.5, 0.5, 0.5]], "relaxed_in": "r²SCAN", "starting_structure": "a calculated one from the Alexandria database"}, "ground_state": {"method": "r²SCAN", "program": "dft", "energy_above_hull_meV_per_atom": 55, "magnetic_order": "none"}, "notes_on_the_results": {"notes": ["The plasma frequency is 3.18 eV in the ab plane and 1.75 along c, with a root mean square of 2.78. On their own k-mesh, these sums have 0.36 states per eV and atom at the Fermi level.", "The resistivity times λ is 20.5 × 10⁻¹⁶ Ω m² in the ab plane and 53.1 along c, with a harmonic mean of 25.8."]}, "run_times": {"this_property": ["r²SCAN single point with band energies (10 atoms, 288 k-points, bands at 56 k-points): 31 s on 4 vCPUs (Intel Xeon).", "r²SCAN single point with band energies, 4 runs (10 atoms, 288 k-points): from 7 s (bands at 128 k-points) to 25 s (bands at 304 k-points) on 16 vCPUs, summing to 66 s.", "BoltzTraP2, band interpolation and Boltzmann transport, 3 runs (10 atoms, 7 bands): from 4 s (56 irreducible k-points) to 4 s (304 irreducible k-points) on 4 vCPUs (AMD EPYC), summing to 12 s.", "Together these used 20 vCPU-minutes."]}}